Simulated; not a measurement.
{"formula": "Hf2CoIr2CuGa2", "space_group": "P-4m2", "property": "altermagnetism and spin splitting", "method": {"name": "r²SCAN", "program": "dft", "known_error": "Its classing of a given order agreed with a second analysis for all 137 antiferromagnets in our tests, so it is as sure as the calculated order and structure."}, "notes": ["In the calculated order, spins are opposed in all of the Co–Co pairs at 4.40 Å and in none at 6.22 Å. The real crystal's pattern can be another.", "The values leave out spin–orbit coupling.", "The remaining notes are on the crystal's structure and ground state.", "r²SCAN puts the magnetic metals Cr, Fe and Co too low in energy beside many of their compounds, so one that has been made can seem unstable, most of all where that element is among its competing phases.", "r²SCAN can give a metal moments that are too large, or that the real one lacks, and can choose the wrong order."], "values": {"is_altermagnet": false, "largest_spin_moment_within_a_sphere_μB": 1.57}, "structure": {"cell": {"a": 4.396, "c": 6.245}, "sites": [["Hf", "2g", 0, 0.5, 0.2478], ["Co", "1a", 0, 0, 0], ["Ir", "1b", 0.5, 0.5, 0], ["Ir", "1d", 0, 0, 0.5], ["Cu", "1c", 0.5, 0.5, 0.5], ["Ga", "2g", 0, 0.5, 0.7531]], "relaxed_in": "r²SCAN", "starting_structure": "a calculated one from the Open Quantum Materials Database"}, "ground_state": {"method": "r²SCAN", "program": "dft", "energy_above_hull_meV_per_atom": 61, "magnetic_order": "antiferromagnetic"}, "notes_on_the_results": {"notes": ["It isn't an altermagnet, since a translation takes one spin's atoms to the other's, which makes the two spins' bands the same at every k-point. None of the orders that were searched is one."]}}